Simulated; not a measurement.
{"material": "amorphous Ge₃₆P₁₁Se₅₃", "family": "selector and phase-change alloys", "design": {"base": "Se", "second": "P", "second_percent": 11, "third": "Ge", "third_percent": 36, "fourth": null, "fourth_percent": 0}, "nominal_atomic_percent": {"Ge": 36.0, "P": 11.0, "Se": 53.0}, "method": "One cell of this glass, which learned potentials quenched from the melt and DFT then relaxed. One cell's values scatter about the glass's. The melts were cooled under a load, which was chosen to bring six trial glasses near their measured densities. So fast a quench leaves more disorder than a real glass has, and the composition may really crystallise or unmix. VASP then calculated the cells in r²SCAN+rVV10 at one k-point, without spin. A cell counts as relaxed if no force is over 0.15 eV/Å. A learned potential proposes how the ions follow a strain or a field, and directions in which it slides are pinned. That can leave one cell's modulus a fifth too high. The moduli are Voigt's averages, an upper bound. Neighbours are counted within 0.4 Å of the sum of their covalent radii but not across four-membered rings, and their means are over the atoms. The mean bond length averages each kind of bond's median. The formation energy is from the elements' crystals and molecules, whose runs had their own cutoff and k-meshes, with no correction. The electrons' responses are plain r²SCAN's. The spectrum is of independent electrons on a finer mesh, with the empty bands raised by HSE06's shift. Tauc's line is fitted where α is 100,000 to 400,000 per cm. The index is at 1550 nm, from that spectrum alone. The index leaves out the defects' absorption, below the Tauc gap or under 0.25 eV in r²SCAN. A nearly gapless cell's index can be a fifth from the others'.", "check_against_measurements": {"summary": "Against measurements on chalcogenide films and glasses, this method's mean error, and its root-mean-square error in a change, were: density 3% low and 4% (32 cases, and 1 with no value); Young's modulus 14% low and 20% (32 cases); index 7% high and 11% (18 cases); dielectric constant κ 4% high and 24% (8 cases, and 2 with no value); Tauc gap 22% low and 29% (27 cases). Over amorphous materials of all sorts, they were 1% high and 2% for 50 bond lengths, and 1% high and 13% for 53 coordination numbers. Between like materials the Tauc gap did no better than predicting no change. There were too few cases to judge dielectric constant κ. No formation energy or thermal conductivity was compared.", "properties": {"density": {"bar": "met", "least_change_taken_as_resolved": "10%"}, "Young's modulus": {"bar": "missed, with an error in a change of 20%, against a bar of 13% and 44% for predicting no change", "least_change_taken_as_resolved": "22%"}, "refractive index": {"bar": "missed, with an error in a change of 11%, against a bar of 3.5% and 22% for predicting no change", "least_change_taken_as_resolved": "13%"}, "mean bond length": {"bar": "missed, with an error in a change of 2.7% among films, against a bar of 2% and 22% for predicting no change", "least_change_taken_as_resolved": "4%"}, "mean coordination number": {"bar": "missed, with an error in a change of 13% (15% among films), against a bar of 10% and 69% for predicting no change", "least_change_taken_as_resolved": "17%"}}, "failed": {"Tauc gap, between like materials": "an error in a change of 29%, against a bar of 9% and 24% for predicting no change"}}, "atoms_in_the_cell": {"Ge": 35, "P": 10, "Se": 51}, "density_g_per_cm3": 4.35, "youngs_modulus_gpa": 21.9, "mean_coordination": 2.792, "mean_bond_length_angstrom": 2.398, "formation_energy_ev_per_atom": -0.128, "static_dielectric_constant": 12.66, "refractive_index": 2.957, "tauc_gap_ev": 1.32, "bulk_modulus_gpa": 16.53, "shear_modulus_gpa": 8.56, "electronic_dielectric_constant": 8.199, "hse06_gap_between_levels_at_gamma_ev": 1.043, "failures": [], "structure_from_the_learned_potential": {"cubic_cell_side_angstrom": 13.77, "positions_angstrom": {"Ge": [[5.955, 10.995, 0.668], [2.641, 6.875, 0.692], [6.653, 7.839, 1.582], [2.582, 9.876, 12.6], [1.289, 9.144, 7.374], [4.605, 7.576, 6.803], [12.743, 2.514, 5.381], [10.04, 8.699, 0.681], [5.834, 9.309, 10.843], [3.532, 0.079, 0.073], [0.743, 11.595, 8.295], [9.963, 11.673, 10.42], [0.48, 3.017, 12.996], [2.109, 12.098, 3.246], [9.298, 8.868, 8.053], [11.02, 3.376, 9.373], [10.255, 0.457, 3.762], [13.415, 6.638, 1.008], [12.48, 7.329, 9.536], [7.859, 0.507, 1.754], [4.76, 10.705, 5.476], [5.97, 2.973, 3.724], [5.325, 3.493, 9.955], [0.443, 1.17, 2.444], [7.745, 11.748, 7.425], [8.372, 5.644, 3.867], [1.75, 2.371, 10.899], [5.395, 6.441, 12.171], [0.647, 13.195, 11.707], [7.764, 0.366, 9.916], [3.35, 4.079, 5.917], [5.548, 1.192, 7.066], [7.339, 7.436, 5.301], [11.273, 5.534, 11.947], [11.12, 5.66, 6.486]], "P": [[2.365, 13.462, 8.65], [0.446, 11.775, 1.389], [1.83, 0.508, 4.218], [1.847, 1.566, 7.568], [0.53, 0.667, 5.978], [1.771, 12.184, 13.493], [12.67, 13.355, 1.536], [13.027, 10.08, 0.308], [2.689, 0.201, 10.769], [11.492, 7.803, 7.429]], "Se": [[6.646, 6.55, 7.422], [12.034, 12.624, 3.619], [7.49, 12.854, 13.695], [3.243, 9.099, 1.124], [8.142, 13.195, 3.896], [9.969, 0.436, 10.627], [10.627, 1.628, 5.837], [8.405, 9.511, 2.218], [13.261, 11.627, 10.382], [11.595, 5.217, 0.512], [0.76, 8.359, 9.657], [7.112, 7.999, 12.794], [5.151, 8.26, 4.509], [2.302, 10.396, 4.842], [2.135, 2.036, 0.983], [7.339, 11.786, 9.982], [12.859, 8.947, 6.143], [3.893, 7.682, 10.898], [6.133, 2.159, 1.508], [10.736, 5.894, 4.161], [1.367, 5.85, 2.433], [8.799, 9.234, 5.663], [13.218, 4.492, 6.611], [4.73, 11.157, 12.165], [10.914, 7.808, 11.274], [12.503, 8.648, 2.056], [11.039, 11.038, 0.081], [0.902, 6.976, 12.819], [4.473, 9.714, 7.794], [8.005, 3.459, 4.771], [10.192, 11.31, 7.861], [4.422, 12.926, 7.927], [5.067, 1.015, 4.804], [4.403, 5.343, 0.246], [9.535, 4.902, 8.016], [0.188, 1.988, 9.026], [12.934, 5.032, 10.219], [12.994, 12.874, 6.843], [4.576, 4.856, 3.931], [4.205, 12.64, 2.159], [12.987, 3.077, 3.112], [6.814, 5.079, 10.854], [5.61, 3.536, 7.526], [5.891, 1.407, 10.976], [9.982, 1.643, 1.735], [2.696, 6.252, 6.902], [7.868, 0.699, 7.509], [3.121, 4.215, 10.228], [9.818, 3.786, 11.544], [8.04, 5.71, 1.582], [12.871, 1.035, 12.461]]}}, "structure_relaxed_by_dft": {"cubic_cell_side_angstrom": 13.796, "positions_angstrom": {"Ge": [[5.889, 11.038, 0.775], [2.652, 6.919, 0.648], [6.644, 7.941, 1.476], [2.529, 9.973, 12.654], [1.178, 9.25, 7.375], [4.669, 7.583, 6.549], [12.777, 2.484, 5.425], [10.002, 8.655, 0.68], [5.788, 9.416, 10.88], [3.59, 0.103, 0.098], [0.573, 11.616, 8.379], [9.952, 11.691, 10.467], [0.656, 3.091, 12.953], [2.143, 12.099, 3.314], [9.213, 8.928, 7.945], [11.061, 3.282, 9.343], [10.274, 0.457, 3.758], [13.458, 6.564, 0.938], [12.492, 7.284, 9.545], [7.858, 0.494, 1.767], [4.477, 10.986, 5.896], [5.963, 2.918, 3.782], [5.448, 3.622, 9.779], [0.532, 1.179, 2.461], [7.663, 11.826, 7.548], [8.388, 5.745, 3.771], [1.89, 2.348, 10.856], [5.447, 6.53, 12.146], [0.605, 13.272, 11.765], [7.787, 0.418, 9.942], [3.557, 3.998, 6.01], [5.264, 1.273, 7.412], [7.442, 7.657, 5.082], [11.262, 5.429, 11.939], [11.101, 5.612, 6.515]], "P": [[2.317, 13.291, 8.704], [0.483, 11.814, 1.451], [1.858, 0.496, 4.276], [1.877, 1.444, 7.594], [0.526, 0.638, 6.028], [1.767, 12.273, 13.57], [12.768, 13.416, 1.545], [13.078, 10.048, 0.355], [2.681, 0.1, 10.788], [11.455, 7.765, 7.464]], "Se": [[6.79, 6.752, 7.19], [12.089, 12.672, 3.591], [7.416, 12.885, 13.738], [3.085, 9.168, 1.183], [8.145, 13.237, 3.925], [9.974, 0.424, 10.767], [10.624, 1.625, 5.836], [8.419, 9.56, 2.221], [13.237, 11.606, 10.544], [11.714, 5.045, 0.459], [0.815, 8.213, 9.56], [7.188, 8.11, 12.717], [5.269, 8.463, 4.363], [2.114, 10.418, 4.953], [2.227, 2.089, 1.021], [7.316, 11.879, 10.142], [12.844, 8.821, 6.125], [3.846, 7.76, 10.986], [6.155, 2.142, 1.53], [10.779, 5.857, 4.178], [1.4, 5.787, 2.352], [9.021, 9.351, 5.517], [13.227, 4.456, 6.684], [4.711, 11.226, 12.291], [10.947, 7.742, 11.347], [12.493, 8.555, 2.015], [11.111, 10.987, 0.03], [0.91, 7.037, 12.787], [4.252, 9.5, 7.859], [8.052, 3.566, 4.679], [10.16, 11.362, 7.909], [4.247, 12.408, 8.262], [5.107, 1.059, 4.975], [4.463, 5.425, 0.209], [9.535, 4.833, 8.065], [0.234, 1.912, 9.085], [12.965, 4.982, 10.251], [12.917, 12.916, 6.882], [4.561, 4.796, 3.898], [4.25, 12.731, 2.22], [13.005, 3.03, 3.142], [6.854, 5.26, 10.765], [5.958, 3.686, 7.454], [5.912, 1.539, 10.916], [10.012, 1.592, 1.701], [2.798, 6.24, 6.725], [7.795, 0.623, 7.558], [3.183, 4.211, 10.098], [9.861, 3.616, 11.548], [8.12, 5.857, 1.458], [12.929, 1.193, 12.51]]}}, "run_times": ["melt and quench on a learned NEP in LAMMPS, and an anneal on PET-MAD-S 1.6, 6 runs (96 to 103 atoms): 901 to 1,675 s each on 4 vCPUs (AMD EPYC, Intel Xeon).", "r²SCAN+rVV10 relaxation in VASP, 6 runs (96 to 103 atoms): 816 to 1,616 s each on 16 vCPUs (AMD EPYC).", "r²SCAN response to a field in VASP, 4 runs (96 to 103 atoms): 1,858 to 2,542 s each on 16 vCPUs (AMD EPYC).", "r²SCAN+rVV10 force constants in VASP, 4 runs (96 to 103 atoms): 460 to 712 s each on 16 vCPUs (AMD EPYC, Intel Xeon).", "r²SCAN+rVV10 elastic constants in VASP, 6 runs (96 to 103 atoms): 771 to 1,287 s each on 16 vCPUs (AMD EPYC, Intel Xeon).", "HSE06 levels in VASP, 4 runs (96 to 103 atoms): 156 to 325 s each on 16 vCPUs (AMD EPYC, Intel Xeon).", "r²SCAN optical spectrum in VASP, 4 runs (96 to 103 atoms): 366 to 934 s each on 16 vCPUs (AMD EPYC, Intel Xeon)."]}